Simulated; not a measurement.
{"formula": "NbV2Sb", "space_group": "Ama2", "property": "relaxed structure and formation energy", "method": {"name": "r²SCAN", "program": "dft", "known_error": "On magnetic metals in our tests, it missed measured formation enthalpies by 0.08 eV per atom and volumes by 2% on average. Its competing phases and elements may have used any of our builds. Put on one zero, their energies agreed within 0.13 meV per atom in nine of ten, but about one magnetic run in fifty ended in another state."}, "notes": ["A learned potential took the relaxation's first steps, and DFT finished it. No distortion of lower symmetry was looked for, except any that an order of spins or orbitals brings, so the crystal may be unstable against one.", "The values with spin–orbit coupling rest on a further run, with no atom moved and the spins started along c. All the others leave it out.", "The hull is built from a list of measured and predicted phases of these elements, in the same method. Most of those were relaxed by a learned potential and then loosely by DFT, which in a few left the potential's cell as it was.", "In our tests the cohesive energies of 22 transition metals missed by 0.4 eV per atom on average, and a compound carries its elements' errors in proportion.", "The states at the Fermi level are averaged over about 0.1 eV.", "A label such as V1 counts that element's sites, in the structure's order.", "The formation energy is relative to bcc Nb, bcc V and rhombohedral Sb.", "Our list of phases has no other structure of this formula, so none was compared."], "caution": "Some of these results are doubtful; see the notes after them.", "values": {"formation_energy_eV_per_atom": -0.259, "energy_above_hull_meV_per_atom": 48, "cohesive_energy_eV_per_atom": 4.84, "band_gap_eV": 0.0, "states_at_fermi_level_per_eV_per_atom": 0.4, "unenhanced_sommerfeld_coefficient_mJ_per_K2_per_mol_of_atoms": 0.95, "density_g_per_cm3": 8.17, "volume_Å3_per_atom": 16.08, "magnetic_order": "antiferromagnetic", "kind_of_order_is_decided_in_this_method": false, "net_moment_μB_per_formula_unit": 0.0, "formation_energy_with_spin_orbit_eV_per_atom": -0.257, "band_gap_with_spin_orbit_eV": 0.0, "states_at_fermi_level_with_spin_orbit_per_eV_per_atom": 0.4, "dimensions_of_bonding": 3, "is_polar": true, "nearest_neighbours_Å": {"Nb–V": 2.52, "V–V": 2.52, "V–Sb": 2.77}, "neighbours": {"Nb": "8 V (2 at 2.52 to 2.53 and 6 at 3.04 to 3.11 Å, the nearest two 178° apart), 4 Sb (1 at 2.83, 2 at 2.84 and 1 at 2.89 Å) and 2 Nb at 3.07 Å", "V1": "6 V (2 at 2.52, 2 at 3.03 and 2 at 3.19 Å), 4 Sb (2 at 2.80 and 2 at 2.85 Å) and 4 Nb (2 at 3.04 and 2 at 3.11 Å)", "V2": "4 Nb (1 at 2.52, 1 at 2.53 and 2 at 3.08 Å), 4 Sb (1 at 2.77, 2 at 2.80 and 1 at 2.81 Å) and 6 V (2 at 3.03, 2 at 3.12 and 2 at 3.19 Å)", "Sb": "8 V at 2.77 to 2.85 Å and 4 Nb (1 at 2.83, 2 at 2.84 and 1 at 2.89 Å) [icosahedron]"}, "lowest_mixture_of_other_formulas": [{"formula": "V3Sb", "space_group": "Pm-3n", "share_of_atoms": 0.667, "formation_energy_eV_per_atom": -0.278, "structure_is_from": "the Materials Project"}, {"formula": "Nb3Sb", "space_group": "Pm-3n", "share_of_atoms": 0.333, "formation_energy_eV_per_atom": -0.364, "structure_is_from": "the Materials Project"}], "energy_above_that_mixture_meV_per_atom": 48}, "structure": {"cell": {"a": 5.037, "b": 7.113, "c": 7.182}, "sites": [["Nb", "4b", 0.25, 0.1239, 0], ["V", "4a", 0, 0, 0.3652], ["V", "4b", 0.25, 0.3702, 0.2532], ["Sb", "4b", 0.25, 0.2369, 0.6216]], "relaxed_in": "r²SCAN", "before_relaxation": {"source": "a calculated one from the Open Quantum Materials Database", "space_group": "Ama2", "cell": {"a": 5.051, "b": 7.168, "c": 7.187}, "sites": [["Nb", "4b", 0.25, 0.1237, 0], ["V", "4a", 0, 0, 0.3664], ["V", "4b", 0.25, 0.3721, 0.2507], ["Sb", "4b", 0.25, 0.2384, 0.6213]]}}, "notes_on_the_results": {"notes": ["The magnetic order is undecided, since the lowest states are too close to rank with confidence. DFT often gives a metal weak moments that the real one lacks, so this one's may not be real."]}, "run_times": {"relaxation_and_ground_state": ["The learned potential PET-OMat, first guess at the structure, which DFT may not use (8 atoms): 7 s on 4 vCPUs (AMD EPYC).", "r²SCAN single point, 7 runs (8 atoms): from 11 s (360 k-points, light settings) to 36 s (360 k-points, spin-polarised, light settings) on 4 vCPUs (AMD EPYC), summing to 2.8 min.", "r²SCAN single point, 6 runs (spin-polarised): from 22 s (16 atoms, 180 k-points, light settings) to 44 s (16 atoms, 192 k-points, light settings) on 16 vCPUs (AMD EPYC), summing to 3.1 min.", "r²SCAN relaxation, 2 runs (8 atoms, 288 k-points): 7 s (2 steps) and 11 s (5 steps) on 16 vCPUs (AMD EPYC).", "r²SCAN single point with band energies (8 atoms, 700 k-points, bands at 438 k-points, spin-polarised): 59 s on 16 vCPUs (AMD EPYC).", "r²SCAN single point with density of states (8 atoms, 128 k-points, 1,024-point k-mesh for the density of states, spin-polarised): 25 s on 16 vCPUs (AMD EPYC).", "r²SCAN+SOC single point with density of states (8 atoms, 128 k-points, 1,024-point k-mesh for the density of states): 55 s on 16 vCPUs (AMD EPYC).", "Together these used 1.7 vCPU-hours."]}}